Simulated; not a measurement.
{"formula": "MnTiO3", "space_group": "Cmcm", "property": "electric field gradients and quadrupole couplings", "method": {"name": "r²SCAN+U (U = 1.7 eV on Mn and 1.4 eV on Ti)", "program": "dft", "known_error": "In our tests on 74 crystals, none a known magnet or with a U, 83 quadrupole couplings lay typically 10% from the measured ones, but small ones can be far off, and in four salts with nearly degenerate d orbitals Fe's Mössbauer splittings were mostly 1.6 to 3 times too large."}, "notes": ["The gradients are for atoms at rest. Vzz is the tensor's principal value of largest size. A coupling is the size of eQVzz/h, for the isotope's tabulated quadrupole moment Q (Stone, IAEA, INDC(NDS)-0833, 2021). A site's number counts its element's sites in the structure's order.", "The gradients are those of the magnetic state, whose order, uneven filling of the orbitals or slight distortion can give a site a gradient or an asymmetry that the structure's symmetry forbids. Where it makes a site's atoms differ, the largest is given. An NQR line leaves out the hyperfine field of that order, which would split it.", "The remaining notes are on the crystal's structure and ground state.", "In our tests on oxides of divalent Mn or Ni, the gap in r²SCAN with a U was mostly too narrow, by up to 1.8 eV.", "r²SCAN+U can choose the wrong magnetic order, or give one to a crystal that really has none."], "caution": "The crystal's structure or ground state is in some doubt; see the notes after the results.", "values": {"sites": {"Mn": {"Vzz_1e21_V_per_m2": -3.24, "asymmetry": 0.31, "Vzz_axis": "along b (towards a neighbouring O)", "isotope": "55Mn", "quadrupole_coupling_size_MHz": 25.8, "highest_NQR_line_MHz": 7.6}, "Ti": {"Vzz_1e21_V_per_m2": -1.56, "asymmetry": 0.54, "isotope": "49Ti", "quadrupole_coupling_size_MHz": 9.29, "highest_NQR_line_MHz": 1.93}, "O1": {"Vzz_1e21_V_per_m2": 1.85, "asymmetry": 0.06, "isotope": "17O", "quadrupole_coupling_size_MHz": 1.15, "highest_NQR_line_MHz": 0.344}, "O2": {"Vzz_1e21_V_per_m2": -1.54, "asymmetry": 0.13, "isotope": "17O", "quadrupole_coupling_size_MHz": 0.95, "highest_NQR_line_MHz": 0.284}}}, "structure": {"cell": {"a": 5.413, "b": 10.552, "c": 5.358}, "sites": [["Mn", "4c", 0, 0.087, 0.25], ["Ti", "4c", 0, 0.4352, 0.25], ["O", "4c", 0, 0.2733, 0.25], ["O", "8e", 0.2652, 0, 0]], "relaxed_in": "r²SCAN+U (U = 1.7 eV on Mn and 1.4 eV on Ti)", "starting_structure": "a calculated one from the Open Quantum Materials Database"}, "ground_state": {"method": "r²SCAN+U", "program": "dft", "energy_above_hull_meV_per_atom": 86, "magnetic_order": "antiferromagnetic"}, "notes_on_the_results": {"notes": ["By Löwdin's projections, Mn's d orbitals hold 5.22 electrons, and dxy + dx²−y² − (dxz + dyz)/2 − dz² is −0.01, with z along the axis of Vzz. These counts move charge from anions to cations, so they compare only between sites with like neighbours, and to about 0.03 electron. A positive imbalance makes Vzz more positive, but uneven p orbitals, which aren't counted, often outweigh it.", "The remaining notes are on the crystal's structure and ground state.", "The crystal lies 86 meV per atom above another structure of this formula, a measured one (COD 9007384) in space group R-3.", "In rougher runs, whose k-points may differ, another magnetic order lies only 1.2 meV per Mn above the one that is given, and has a gap in r²SCAN+U that is about 0.4 eV wider."]}, "run_times": {"this_property": ["r²SCAN+U single point with electric field gradients (20 atoms, 128 k-points, spin-polarised): 13 s on 16 vCPUs (AMD EPYC).", "r²SCAN+U single point (20 atoms, 128 k-points, spin-polarised): 21 s on 16 vCPUs (AMD EPYC).", "Together these used 9.1 vCPU-minutes."]}}